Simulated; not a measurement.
{"subject": "Diffusion of one Sn adatom on Au(111)", "series": ["Adatoms on Au(111), in which the adatom changes", "Sn adatoms on metals' close-packed faces, in which the substrate's metal changes"], "substrate": "The cell has Au₆₄ and one adatom, in 11.60 × 11.60 Å at 60°, and is 22.6 Å high. It was cut from the fcc crystal (a = 4.101 Å in r²SCAN+rVV10), with close-packed rows along x, and its lowest 32 atoms are held. The clean slab was relaxed in each semilocal method, also from one random shake, which found nothing lower by over 0.02 eV. No other reconstruction was tried, whatever the real face does.", "method": {"r²SCAN+rVV10": "Plane-wave PAW in the DFT code, with a cutoff of 450 eV (the middle of a smooth one), 3 × 3 k-points centred on Γ, Gaussian smearing of 0.15 eV extrapolated to zero, and a dipole correction. Sites and saddles were run without spin, unless a test of each found a lower magnetic state. Each site and saddle is converged to 0.03 eV/Å on DFT's own forces, and each saddle's DFT curvature along its path is negative or nearly zero, unless a doubt says otherwise. Forces had an SCF tolerance of 1e-6 eV an atom, which is looser than the default. Each energy had the default, and the program's search for lower electronic states.", "PBEsol": "Converged in the same way at its own lattice constant (-0.4%), with a cutoff of 420 eV. Its points began at r²SCAN+rVV10's, and it had no search of its own for other sites or paths.", "RPBE": "Converged in the same way at its own lattice constant (+2.4%), with a cutoff of 420 eV. Its points began at r²SCAN+rVV10's, and it had no search of its own for other sites or paths.", "search": "The learned potential PET-MAD-S v1.6.0, corrected to this case's 30 r²SCAN+rVV10 points, proposed the structures. From 6 unlike places it found 2 sites and traced 2 paths between sites, and 4 exchanges with one surface atom, of which DFT followed the lowest if it came within about 0.6 eV of the hops. Every energy here is DFT's, but which sites a saddle joins, and the stability of each point in other directions, rest on that corrected potential.", "left_out": "The energies have no zero-point or thermal part, and no spin–orbit coupling. The cell is neutral, and the surface has no defects but those named."}, "known_errors": ["Against 87 measured barriers on flat faces, mostly of metals, r²SCAN+rVV10's median error is 26% (0.08 eV), more often too high than too low, which misses our mark of 20%. Between cases that share an adatom or a substrate and differ by over 0.1 eV, it has the right order in 169 of 186 pairs, with a mean error of 47% of the mean difference. The measurements have errors too, and those of different laboratories sometimes differ severalfold. On the 67 that all three have, the median errors are 25% in r²SCAN+rVV10, 26% in PBEsol and 19% in RPBE.", "Against 26 measured adsorption energies of metal atoms, nearly all on metals, r²SCAN+rVV10's median error is 26% (0.53 eV; always guessing the measured median gives 15%), and it binds too strongly in 21. That misses our mark of 10%.", "A harder search from other starts, begun on another potential, was made for 24 random cases of this sort. It changed none of 31 barriers by over 0.03 eV, and 2 more had a value in only one of the searches. Rearranged structures are only met by chance, and it met one over 0.1 eV below the usual search's lowest in 1 of those cases. In one its lowest site was 1.6 eV (20%) higher.", "In 15 random cases on flat metals, two more layers with a finer k-mesh and more vacuum changed barriers by a mean of 0.01 eV (2% of their mean size) and at most 0.03 eV, and adsorption energies by a mean of 0.04 eV (1% or less of their mean size) and at most 0.14 eV. In 1 case the larger cell gave no barrier. In one more the two cells' lowest sites were unlike structures, 2.8 eV apart.", "In 11 random cases on flat metals, a wider cell changed barriers by a mean of 0.01 eV (3% of their mean size) and at most 0.07 eV, and adsorption energies by a mean of 0.04 eV (1% of their mean size) and at most 0.11 eV. In one more the two cells' lowest sites were unlike structures, 1.1 eV apart."], "meanings": "An adsorption energy is from the clean slab and the free atom, and is negative where the atom binds. A barrier for hopping is the highest saddle on the lowest route that was found from the adatom's lowest site to a copy of it, less that site's energy. A structure counts as rearranged, and not as a site, if an atom of the slab has left its place, or if the adatom lies over 2 Å below where it would touch the slab from above (by covalent radii). In an exchange the adatom takes a surface atom's place, and that atom becomes the adatom. Its barrier also counts from the lowest site.", "energies_eV": {"barrier for hopping, in the easiest direction": {"r²SCAN+rVV10": 0.122, "PBEsol": 0.123, "RPBE": 0.088}, "barrier for exchange with a surface atom": {"r²SCAN+rVV10": 0.716, "PBEsol": 0.716, "RPBE": 0.377}, "adsorption energy": {"r²SCAN+rVV10": -3.738, "PBEsol": -3.897, "RPBE": -2.977}}, "agreement_between_methods": ["The barrier for hopping spans 0.035 eV among these 3 methods, or 32% of their mean size.", "The adsorption energy spans 0.920 eV among these 3 methods, or 26% of their mean size.", "Of the easiest hop and exchange, the easiest hop is lower in r²SCAN+rVV10, PBEsol and RPBE.", "They agree on the sign of each energy that more than one of them gives."], "rates_per_second": {"about": "At 25, 100, 250 and 400 °C, for crossing one copy of that saddle from the site that its barrier counts from, by transition-state theory with no tunnelling or recrossing. Every method takes r²SCAN+rVV10's prefactors, which treat the adatom alone, on a held slab, as a quantum harmonic oscillator. The prefactors haven't been checked against measurements, and an error of 0.1 eV in a barrier changes a rate 49-fold at 25 °C and 5.6-fold at 400 °C.", "hopping, in the easiest direction": {"prefactor": "1.7e12, 1.7e12, 1.7e12, 1.7e12 (from vibrations of 2.2, 2.2 and 4.3 THz at the site, and 2.9 and 4.3 THz across the saddle)", "note": "The barrier is under 3 kT from 100 °C in RPBE, and from 250 °C in r²SCAN+rVV10 and PBEsol. The motion is then no longer by separate hops, and the rate is only a scale.", "r²SCAN+rVV10": "1.5e10, 3.9e10, 1.2e11, 2.1e11", "PBEsol": "1.5e10, 3.8e10, 1.1e11, 2.1e11", "RPBE": "5.7e10, 1.1e11, 2.5e11, 3.8e11", "fastest_over_slowest": "3.9, 3, 2.2, 1.8"}, "exchange with a surface atom": {"prefactor": "1.7e12, 1.7e12, 1.7e12, 1.7e12 (assumed to be that for hopping in the easiest direction, so these rates may be tenfold off or more)", "r²SCAN+rVV10": "1.4e0, 3.7e2, 2.2e5, 7.6e6", "PBEsol": "1.4e0, 3.7e2, 2.2e5, 7.6e6", "RPBE": "7.4e5, 1.4e7, 4.1e8, 2.6e9", "fastest_over_slowest": "5.4e5, 3.8e4, 1.8e3, 3.5e2"}}, "routes_in_r²SCAN+rVV10": {"barrier for hopping, in the easiest direction": "Routes of this height span the whole plane. On the corrected potential one of them has 2 moves, of 1.7 and 1.7 Å, and advances by (-1.4, -2.5) Å.", "barrier for exchange with a surface atom": "On the corrected potential the Au atom that is pushed out ends 3.1 Å from where the adatom was."}, "sites_and_saddles_in_r²SCAN+rVV10": {"lowest site": {"place": "an fcc hollow (above no atom of the second layer)", "nearest_neighbours_A": "3 Au at 2.70", "height_over_the_clean_slab's_outermost_atom_A": 2.08, "most_displaced_atom_of_the_slab": "Au, by 0.14 Å", "adatom's_Bader_charge_e": 0.7, "adatom's_Hirshfeld_moment_muB": 0.0, "change_in_the_work_function_eV": -0.27, "atoms_around_the_adatom_A": "Sn 0.00 0.00 0.00; Au 0.00 1.79 -2.02; Au -1.55 -0.90 -2.01; Au 1.55 -0.90 -2.01; Au -2.89 1.67 -2.07; Au 2.90 1.67 -2.07; Au 0.00 -3.35 -2.07"}, "saddle of the hop": {"energy_over_the_lowest_site_eV": 0.122, "place": "0.2 Å from a bridge", "nearest_neighbours_A": "2 Au at 2.65, 1 Au at 2.94", "height_over_the_clean_slab's_outermost_atom_A": 2.07, "most_displaced_atom_of_the_slab": "Au, by 0.21 Å", "adatom's_Bader_charge_e": 0.7, "adatom's_Hirshfeld_moment_muB": 0.0, "change_in_the_work_function_eV": -0.28, "adatom's_rough_share_of_the_motion_along_the_path": 0.87, "atoms_around_the_adatom_A": "Sn 0.00 0.00 0.00; Au -1.65 0.19 -2.06; Au 1.65 0.19 -2.06; Au 0.00 -2.24 -1.90; Au 0.00 2.60 -1.96; Au -2.93 -2.36 -2.06; Au 2.93 -2.36 -2.06"}, "saddle of the exchange": {"energy_over_the_lowest_site_eV": 0.716, "nearest_neighbours_A": "1 Au at 2.61, 2 Au at 2.72, 1 Au at 3.03, 1 Au at 3.04", "height_over_the_clean_slab's_outermost_atom_A": 1.07, "most_displaced_atom_of_the_slab": "Au, by 2.72 Å, with its neighbours 1 Sn at 2.61, 2 Au at 2.67 Å", "adatom's_Bader_charge_e": 0.84, "adatom's_Hirshfeld_moment_muB": 0.0, "change_in_the_work_function_eV": -0.3, "adatom's_rough_share_of_the_motion_along_the_path": 0.88, "atoms_around_the_adatom_A": "Sn 0.00 0.00 0.00; Au -0.01 -2.46 0.88; Au 1.50 2.02 -1.04; Au -1.51 2.01 -1.04; Au 2.79 -0.54 -1.05; Au -2.80 -0.54 -1.05; Au 0.00 1.08 -3.40; Au 1.58 -3.17 -1.14; Au -1.59 -3.17 -1.14; Au 1.40 -1.38 -3.40; Au -1.41 -1.38 -3.40"}, "end of the exchange": {"nearest_neighbours_A": "1 Au at 2.69, 2 Au at 2.80, 2 Au at 2.94, 1 Au at 3.04, 2 Au at 3.09", "height_over_the_clean_slab's_outermost_atom_A": 0.25, "most_displaced_atom_of_the_slab": "Au, by 2.73 Å, with its neighbours 2 Au at 2.68, 1 Sn at 2.69 Å", "place": "in the place of the atom that it pushed out", "adatom's_Bader_charge_e": 0.87, "adatom's_Hirshfeld_moment_muB": 0.0, "change_in_the_work_function_eV": -0.23, "atoms_around_the_adatom_A": "Sn 0.00 0.00 0.00; Au 0.00 -2.07 1.72; Au 1.48 2.36 -0.20; Au -1.48 2.36 -0.20; Au -2.93 -0.18 -0.24; Au 2.93 -0.18 -0.24; Au 0.00 1.50 -2.64; Au 1.41 -1.00 -2.56; Au -1.41 -1.00 -2.56; Au 1.60 -2.81 -0.29; Au -1.61 -2.81 -0.29; Au -2.90 1.50 -2.63; Au 2.90 1.50 -2.63"}, "other site 1": {"energy_over_the_lowest_site_eV": 0.091, "place": "an hcp hollow (above an atom of the second layer)", "nearest_neighbours_A": "3 Au at 2.70", "height_over_the_clean_slab's_outermost_atom_A": 2.12, "most_displaced_atom_of_the_slab": "Au, by 0.13 Å", "adatom's_Bader_charge_e": 0.71, "adatom's_Hirshfeld_moment_muB": 0.0, "change_in_the_work_function_eV": -0.3, "atoms_around_the_adatom_A": "Sn 0.00 0.00 0.00; Au -1.54 0.88 -2.04; Au 1.54 0.88 -2.04; Au 0.00 -1.78 -2.04; Au 0.00 3.35 -2.09; Au 2.90 -1.68 -2.09; Au -2.91 -1.68 -2.09"}}, "clean_surface": {"work_function_eV": {"r²SCAN+rVV10": 5.18, "PBEsol": 5.23, "RPBE": 4.95}, "top_layer's_d_band_centre_from_the_Fermi_level_eV": {"r²SCAN+rVV10": {"Au": -3.71}}}, "free_atom": {"moment_muB": {"r²SCAN+rVV10": 2.0, "PBEsol": 2.0, "RPBE": 2.0}, "has_fractional_occupations_in": ["PBEsol"]}, "run_times": ["r²SCAN+rVV10 relaxation of a bulk metal in the DFT code (1 atoms): 8 s on 8 vCPUs (AMD EPYC).", "r²SCAN+rVV10 relaxation of a clean slab (64 atoms): 400 s on 16 vCPUs (AMD EPYC).", "search for sites and paths on the learned potential PET-MAD-S v1.6.0 (65 atoms): 173 s on 8 vCPUs (AMD EPYC).", "r²SCAN+rVV10 single points that steer the search in the DFT code, 4 runs (65 atoms): 13 to 21 s each on one H100.", "search for sites and paths on the learned potential PET-MAD-S v1.6.0, corrected to the DFT points so far, 4 runs (65 atoms): 140 to 186 s each on 8 vCPUs (Intel Xeon).", "r²SCAN+rVV10 points that settle a minimum, and its search for lower states, in the DFT code, 4 runs (65 atoms): 44 to 64 s each on one H100.", "r²SCAN+rVV10 points that settle a saddle, and its search for lower states, in the DFT code, 3 runs (65 atoms): 50 to 57 s each on one H100.", "r²SCAN+rVV10 single point of a clean slab, with the search for lower states, in the DFT code (64 atoms): 299 s on 16 vCPUs (AMD EPYC).", "r²SCAN+rVV10 states of a free atom in the DFT code (1 atoms): 148 s on 8 vCPUs (AMD EPYC).", "r²SCAN+rVV10 single points for the adatom's vibrations in the DFT code, 2 runs (65 atoms): 24 to 35 s each on one H100.", "PBEsol relaxation of a bulk metal in the DFT code (1 atoms): 7 s on 8 vCPUs (AMD EPYC).", "PBEsol relaxation of a clean slab, 2 runs (64 atoms): 18 to 185 s each on 16 vCPUs (AMD EPYC).", "PBEsol single point of a clean slab, with the search for lower states, in the DFT code (64 atoms): 193 s on 16 vCPUs (AMD EPYC).", "PBEsol states of a free atom in the DFT code (1 atoms): 70 s on 8 vCPUs (AMD EPYC).", "PBEsol points that settle a minimum, and its search for lower states, in the DFT code, 2 runs (65 atoms): 29 to 30 s each on one H100.", "PBEsol points that settle a saddle, and its search for lower states, in the DFT code, 2 runs (65 atoms): 30 to 63 s each on one H100.", "RPBE relaxation of a bulk metal in the DFT code (1 atoms): 7 s on 8 vCPUs (AMD EPYC).", "RPBE relaxation of a clean slab, 2 runs (64 atoms): 19 to 195 s each on 16 vCPUs (AMD EPYC).", "RPBE single point of a clean slab, with the search for lower states, in the DFT code (64 atoms): 187 s on 16 vCPUs (AMD EPYC).", "RPBE states of a free atom in the DFT code (1 atoms): 39 s on 8 vCPUs (AMD EPYC).", "RPBE points that settle a minimum, and its search for lower states, in the DFT code, 2 runs (65 atoms): 26 to 29 s each on one H100.", "RPBE points that settle a saddle, and its search for lower states, in the DFT code, 2 runs (65 atoms): 33 to 61 s each on one H100."]}